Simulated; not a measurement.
{"formula": "Cd2SnAs4", "space_group": "Pnma", "property": "refractive index and optical absorption", "method": {"name": "r²SCAN+rVV10 by independent particles, moved to HSE06's gap, without excitons, local fields, phonons or spin–orbit coupling", "program": "dft", "known_error": "In our tests on 54 crystals with direct gaps over 1.2 eV, it missed the refractive index measured below the gap by 3% on average, while Abbe numbers were about a quarter too high, and absorption near the edge was often only half the measured."}, "notes": ["Local fields, which are strong in a molecule or a molecular ion, would lower the index most along its bonds, and can halve the birefringence.", "Coordinates of k are in the reciprocal axes of the conventional cell."], "caution": "Some of these results are doubtful; see the notes after them.", "structure": {"cell": {"a": 7.297, "b": 7.704, "c": 12.842}, "sites": [["Cd", "8d", 0.086, 0.0305, 0.1279], ["Sn", "4c", 0.4211, 0.25, 0.9152], ["As", "4c", 0.0731, 0.25, 0.961], ["As", "4c", 0.1136, 0.25, 0.4092], ["As", "8d", 0.0575, 0.523, 0.681]], "relaxed_in": "r²SCAN+rVV10", "starting_structure": "a guess, made by putting other elements into another crystal's structure, and relaxing or resizing it with learned potentials"}, "values": {"refractive_index_at_long_wavelengths": 3.69, "electronic_permittivity": 13.6, "refractive_index_at_589_nm": 4.16, "refractive_index_at_589_nm_by_polarisation": {"along a": 4.19, "along b": 3.89, "along c": 4.39}, "birefringence_at_long_wavelengths": 0.191, "birefringence_at_589_nm": 0.508, "abbe_number": null, "onset_of_direct_absorption_at_1_per_μm_eV": 0.84, "onset_above_band_gap_eV": 0.12, "onset_of_direct_absorption_at_10_per_μm_eV": 1.55, "direct_absorption_at_589_nm_per_μm": 19, "efficiency_of_an_ideal_solar_cell_0.5_μm_thick_by_direct_absorption_percent": 21.6}, "ground_state": {"method": "r²SCAN+rVV10", "program": "dft", "energy_above_hull_meV_per_atom": 15, "magnetic_order": "none"}, "notes_on_the_results": {"notes": ["Every transition is moved up by 0.29 eV, which makes the least direct gap 0.79 eV, as in HSE06. The band gap in HSE06 is 0.72 eV, and without phonons nothing is absorbed between the two.", "The transition across r²SCAN+rVV10's least direct gap, at a point near k = (0, 0, 0.29), is weak: its Kane energy 2|p|²/m is 0.98 eV, as a mean over polarisations (0.00 along a, 0.00 along b and 2.9 along c). The first transition at that point whose mean Kane energy is 1 eV or more lies 0.47 eV higher.", "Some polarisation reaches 1 per μm at 0.80 eV, and at 1.20 eV all of them do, a spread of 0.40 eV. By axis, it is first reached at 1.20 eV along a, 0.87 eV along b and 0.80 eV along c.", "Up to 8 eV, the mean ε₂, smoothed, has a peak of 17 at 3.8 eV.", "Light of 589 nm lies above the direct gap, so the index there is the real part of a complex one, which we haven't tested and which can change fast with the wavelength. The mean index rises by 0.1302 from 656 to 486 nm, for an Abbe number of 24.2, which doesn't count, since the crystal absorbs at or near those wavelengths.", "Sunlight (AM1.5G) offers 59.3 mA/cm² above the band gap of 0.72 eV, of which a film 500 nm thick on a mirror, with no reflection at its front, absorbs 52.7 by direct transitions. With only the radiative loss of a perfect absorber with that gap, a film's efficiency would be 21.6%.", "The onsets share the error of HSE06's gap. In our tests on 27 semiconductors to which it gave under 1 eV, HSE06 missed the measured gap by 0.2 eV on average.", "The remaining notes are on the crystal's structure and ground state.", "In r²SCAN+rVV10, a gap as narrow as this crystal's is often half the real one, or less."]}, "run_times": {"this_property": ["HSE06 single point with band energies (28 atoms, 18 k-points, bands at 10 k-points): 1.8 min on 32 vCPUs (AMD EPYC).", "r²SCAN+rVV10 single point with independent-particle optics, 2 runs (28 atoms, 48 k-points): 45 s (1 k-point for the optics, 35 empty bands) and 28 min (130 empty bands) on 16 vCPUs (AMD EPYC).", "Together these used 8.7 vCPU-hours."]}}